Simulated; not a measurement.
{"series": "Ni(CH2CHCH2)(CH2CCH2)*, on the clean faces of conductors", "what_changes": "the face", "about": "These values are gathered from the members' own records, and the series may have further members that aren't given here. A pair of members is compared in the methods that have both. The methods disagree on it if two put it in opposite orders, each by more than any stated margin, and it's otherwise too close to tell if one is within that margin. Signs are counted likewise. A percentage is null where the mean size is within the margin. Agreement between methods doesn't show that they're right.", "quantities": [{"quantity": "the energy of Ni(solid) + 6 CH4(g) → Ni(CH2CHCH2)(CH2CCH2)* + 7.5 H2(g), in eV", "methods_and_checks": ["Plane-wave PAW DFT. rev-vdW-DF2 made the structures and vibrations, from starts that learned potentials proposed, and r²SCAN+rVV10, optB88-vdW and RPBE are single points on those structures. optB88-vdW is close kin to rev-vdW-DF2, so their agreement shows little, and RPBE has no dispersion, so it binds large fragments too weakly. A star marks what is adsorbed. Each fragment is alone in its cell on a clean face, where a film that grows is crowded and rough. Energies are electronic, with no zero-point energy unless they say so. Against 9 binding energies of H, O and small molecules on Ru, Rh and Ir, derived from measurements, the mean absolute error was 0.33 eV (29% of the mean size) in rev-vdW-DF2, 0.49 (43%) in r²SCAN+rVV10, 0.33 (29%) in optB88-vdW and 0.29 (25%) in RPBE. In rev-vdW-DF2, all of them were too strong. RPBE's error is mostly that of NH₃ and two alkanes, which it binds too weakly or not at all. In rev-vdW-DF2, 7 differences between them of over 0.2 eV (0.61 on average) were 25% off, and 100% had the right sign. So rev-vdW-DF2 missed our pass mark (0.2 eV and 25%, with differences under 50% off and 85% right in sign). Trends between faces are barely tested. No measured case had a halogen, a precursor or a large ligand, or was on Mo or a compound. In all 26 whole reactions that were checked against tabulated enthalpies (of metal halides, carbonyls and RuO₄), all four methods put the way from the gaseous precursor to the film too far uphill, by a mean 1.6 to 1.9 eV a molecule (47% to 57% of the mean size). Their spread doesn't show this error, and how it's shared among the steps is unknown."], "members": [{"member": "NiSi₂(111)", "rev-vdW-DF2": 4.91, "r²SCAN+rVV10": 5.41, "optB88-vdW": 4.81, "RPBE": 6.73}, {"member": "δ-Ni₂Si(100)", "rev-vdW-DF2": 4.92, "r²SCAN+rVV10": 5.45, "optB88-vdW": 4.96, "RPBE": 6.95}], "agreement": {"margin": 0.05, "all methods but RPBE": {"on_each_member's_sign": {"agree": 2, "disagree": 0}, "on_each_pair's_order": {"agree": 0, "disagree": 0, "too_close_to_tell": 1}}, "all methods": {"on_each_member's_sign": {"agree": 2, "disagree": 0}, "on_each_pair's_order": {"agree": 0, "disagree": 0, "too_close_to_tell": 1}}, "r²SCAN+rVV10 against rev-vdW-DF2": {"on_each_member's_sign": {"agree": 2, "disagree": 0}, "on_each_pair's_order": {"agree": 0, "disagree": 0, "too_close_to_tell": 1}, "mean_difference": 0.515, "mean_absolute_difference_as_percent_of_the_mean_size": 10.5, "mean_absolute_difference_in_changes_between_members_as_percent_of_their_mean_size": null}, "optB88-vdW against rev-vdW-DF2": {"on_each_member's_sign": {"agree": 2, "disagree": 0}, "on_each_pair's_order": {"agree": 0, "disagree": 0, "too_close_to_tell": 1}, "mean_difference": -0.03, "mean_absolute_difference_as_percent_of_the_mean_size": 1.4, "mean_absolute_difference_in_changes_between_members_as_percent_of_their_mean_size": null}, "RPBE against rev-vdW-DF2": {"on_each_member's_sign": {"agree": 2, "disagree": 0}, "on_each_pair's_order": {"agree": 0, "disagree": 0, "too_close_to_tell": 1}, "mean_difference": 1.93, "mean_absolute_difference_as_percent_of_the_mean_size": 39.2, "mean_absolute_difference_in_changes_between_members_as_percent_of_their_mean_size": null}}}]}